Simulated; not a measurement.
{"formula": "BaMg4Zn", "space_group": "Pmma", "property": "surface energy and work function", "of": {"face": "(1 0 0)", "termination": "half a plane of Mg, with Mg at 0.59 Å and BaMgZn at 2.16 Å beneath it as cut"}, "method": {"name": "r²SCAN on a slab", "program": "dft", "known_error": "In our r²SCAN tests, work functions were 0.2 eV too low on average and up to 0.7 (37 faces of 16 crystals), and five elements' mean surface energies within 21% of measurement; compounds' are untested."}, "notes": ["The surface stress is rough: in our test on one face of a metal, it went from 0.8 to 1.9 N/m with the mesh and the thickness.", "The cut leaves half of one plane on each side, and a face that ends in a whole plane can have very different values.", "The cut breaks 15.9 Mg–Mg (3.18 to 3.34 Å), 13.2 Ba–Mg (3.72 to 3.94 Å) and 2.6 Mg–Zn (2.68 Å) bonds per nm², for the two new faces together.", "The slab is bare and stoichiometric. A learned potential (PET-OMat) chose its cut and starting positions, from which r²SCAN relaxed it. A reconstruction may have been missed, and no other thickness was tried."], "structure": {"cell": {"a": 8.645, "b": 4.594, "c": 8.233}, "sites": [["Ba", "2e", 0.25, 0, 0.4002], ["Mg", "2a", 0, 0, 0], ["Mg", "2f", 0.25, 0.5, 0.045], ["Mg", "4j", 0.0677, 0.5, 0.724], ["Zn", "2e", 0.25, 0, 0.8077]], "relaxed_in": "r²SCAN", "starting_structure": "a calculated one from the Alexandria database", "slab": {"atoms": 48, "thickness_A": 17.3, "surface_cell": {"a": 4.59, "b": 16.47, "gamma": 90.0}}}, "values": {"surface_energy_J_per_m2": 0.76, "work_function_eV": 3.23, "tensile_surface_stress_averaged_over_directions_N_per_m": 0.1, "outer_atoms_move_out_from_slab_middle_A": {"Mg": -0.25}}, "ground_state": {"method": "r²SCAN", "program": "dft", "energy_above_hull_meV_per_atom": 19, "magnetic_order": "none"}, "notes_on_the_results": {"notes": ["Another cut of this face gives 0.77 J/m², as the mean of its two sides.", "Another cut of this face gives 0.76 J/m², as the mean of its two sides."]}, "run_times": {"this_property": ["The learned potential PET-OMat, first guess at the structure, which DFT may not use (12 atoms): 11 s on 4 vCPUs (AMD EPYC).", "The learned potential PET-OMat, screening and relaxations of candidate slabs, 3 runs (at most 112 atoms): from 37 s (1 face) to 5.1 min (13 faces) on 16 vCPUs, summing to 6.6 min.", "r²SCAN relaxation in a fixed cell, 6 runs (cell with vacuum): from 36 s (24 atoms, 40 k-points, 4 steps) to 2.0 min (48 atoms, 24 k-points, 5 steps) on 16 vCPUs (Intel Xeon), summing to 7.7 min.", "r²SCAN single point, 11 runs: from 19 s (24 atoms, 84 k-points, cell with vacuum) to 2.0 min (48 atoms, 48 k-points, cell with vacuum) on 16 vCPUs, summing to 11 min.", "Together these used 6.6 vCPU-hours.", "These runs were for 6 cuts of its faces together."]}}